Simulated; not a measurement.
{"formula": "SrLa7Cu4Sn4O24", "space_group": "Pm", "property": "band gap", "method": {"name": "HSE06, without phonons or spin–orbit coupling", "program": "dft", "known_error": "In our tests on nine magnetic oxides of copper, HSE06's gap was always wider than the measured one, by 1.4 eV on average."}, "notes": ["HSE06 can hold up moments and open a false gap in a compound of more than divalent copper that is really a metal.", "HSE06 with spin–orbit coupling isn't set up here for magnets.", "Spin–orbit coupling, which is left out, may change this gap.", "Coordinates of k are in the reciprocal axes of the conventional cell.", "The remaining notes are on the crystal's structure and ground state.", "Without a U, r²SCAN can turn an insulating oxide or halide with moments into a metal.", "r²SCAN can give a metal moments that are too large, or that the real one lacks, and can choose the wrong order."], "caution": "Some of these results are doubtful; see the notes after them.", "structure": {"cell": {"a": 7.818, "b": 7.821, "c": 8.425, "beta": 91.08}, "sites": [["Sr", "1a", -0.0016, 0, 0.0006], ["La", "1a", 0.0039, 0, 0.4399], ["La", "1a", 0.49, 0, 0.4325], ["La", "1a", 0.5081, 0, 0.9926], ["La", "1b", 0.4468, 0.5, 0.02], ["La", "1b", 0.4472, 0.5, 0.4686], ["La", "1b", 0.9392, 0.5, 0.475], ["La", "1b", 0.9562, 0.5, 0.0337], ["Cu", "2c", 0.2242, 0.2493, 0.2311], ["Cu", "2c", 0.7245, 0.2497, 0.2322], ["Sn", "2c", 0.2224, 0.2489, 0.7341], ["Sn", "2c", 0.7246, 0.2497, 0.7344], ["O", "1a", 0.2069, 0, 0.2227], ["O", "1a", 0.258, 0, 0.8107], ["O", "1a", 0.6477, 0, 0.7], ["O", "1a", 0.7477, 0, 0.2631], ["O", "1b", 0.1934, 0.5, 0.6523], ["O", "1b", 0.2496, 0.5, 0.2509], ["O", "1b", 0.6975, 0.5, 0.2095], ["O", "1b", 0.803, 0.5, 0.7655], ["O", "2c", 0.1765, 0.3048, 0.9648], ["O", "2c", 0.2764, 0.2024, 0.5018], ["O", "2c", 0.4742, 0.2237, 0.1977], ["O", "2c", 0.4746, 0.3037, 0.7915], ["O", "2c", 0.6778, 0.2961, 0.4971], ["O", "2c", 0.761, 0.211, 0.9716], ["O", "2c", 0.9721, 0.2017, 0.6655], ["O", "2c", 0.9744, 0.2785, 0.2698]], "relaxed_in": "r²SCAN", "starting_structure": "a calculated one from the Materials Project"}, "values": {"band_gap_eV": 0.5, "gap_type": "direct", "valence_top_at": "zone-boundary point k = (0.5, 0.5, −0.5)", "conduction_bottom_at": "zone-boundary point k = (0.5, 0.5, −0.5)", "least_direct_gap_eV": 0.5, "band_gap_with_spin_orbit_eV": null, "sizes_of_the_largest_moments_within_atomic_spheres_μB": {"Cu": 0.94, "O": 0.13}}, "ground_state": {"method": "r²SCAN", "program": "dft", "energy_above_hull_meV_per_atom": 27, "band_gap_eV": 0.0, "band_gap_with_spin_orbit_eV": 0.0, "magnetic_order": "antiferromagnetic"}, "notes_on_the_results": {"notes": ["HSE06's run for the gap ends with other moments than the ground state's: the net moment per formula unit goes from 0.00 to 1.00 μB.", "The structure was relaxed as a metal's, since r²SCAN leaves it no gap.", "The remaining notes are on the crystal's structure and ground state.", "The ground state's Fermi level lies about 0.2 eV below a gap of about 0.5 eV, with 1 hole between them for every 40 atoms."]}, "run_times": {"this_property": ["HSE06 single point with band energies, 3 runs (40 atoms, 3×3×3 k-mesh, spin-polarised): from 5.1 min (bands at 7 k-points) to 8.1 min (bands at 8 k-points) on 32 vCPUs (Intel Xeon), summing to 19 min.", "PBEsol+U single point, 2 runs (40 atoms, 8 k-points, spin-polarised): 54 to 75 s each on 4 vCPUs (Intel Xeon).", "PBEsol+U search for the lowest filling of the orbitals (40 atoms, 8 k-points, spin-polarised, light settings): 4.1 min on 16 vCPUs (Intel Xeon).", "Together these used 11 vCPU-hours."]}}